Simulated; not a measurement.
{"formula": "TmFe4B", "space_group": "P6/mmm", "property": "plasma frequency and Fermi velocity", "method": {"name": "r²SCAN", "program": "Our DFT code and BoltzTraP2 26.3.1", "known_error": "In our tests on 28 metals, its plasma frequencies missed the measured ones by 13% in the median and were mostly too high, most of all in the magnets Fe and FeSn, at 1.7 and 2.6 times the measured."}, "notes": ["BoltzTraP2 interpolated the bands from 259 irreducible k-points. The sums over the Fermi surface are at 300 K, without spin–orbit coupling. The plasma frequency is Drude's, unscreened. All electrons are taken to have one mean free path λ, which isn't calculated. Correlations that make electrons heavier are left out.", "These are the figures of the magnetic order that is given, and can change much with that order.", "The remaining notes are on the crystal's structure and ground state.", "Tm is calculated as trivalent, with its 4f electrons held in the core, so their moment and levels are left out. Its PAW file is pslibrary's, regenerated with an added f projector that was set by agreement with VASP.", "r²SCAN puts the magnetic metals Cr, Fe and Co too low in energy beside many of their compounds, so one that has been made can seem unstable, most of all where that element is among its competing phases.", "r²SCAN can give a metal moments that are too large, or that the real one lacks, and can choose the wrong order."], "structure": {"cell": {"a": 5.026, "c": 7.032}, "sites": [["Tm", "1a", 0, 0, 0], ["Tm", "1b", 0, 0, 0.5], ["Fe", "2c", "1/3", "2/3", 0], ["Fe", "6i", 0.5, 0, 0.285], ["B", "2d", "1/3", "2/3", 0.5]], "relaxed_in": "r²SCAN", "starting_structure": "a calculated one from the Materials Project"}, "values": {"plasma_frequency_eV": 3.41, "rms_fermi_velocity_1e5_m_per_s": 3.97, "resistivity_times_mean_free_path_1e-16_ohm_m2": 19.1, "lowest_plasma_frequency_eV": 2.78, "highest_plasma_frequency_eV": 4.42, "resistivity_times_mean_free_path_along_best_axis_1e-16_ohm_m2": 14.1, "resistivity_times_mean_free_path_along_worst_axis_1e-16_ohm_m2": 23.2, "spin_polarisation_of_current_percent": 56}, "ground_state": {"method": "r²SCAN", "program": "our DFT code", "energy_above_hull_meV_per_atom": 21, "magnetic_order_without_4f_moments": "ferromagnetic"}, "notes_on_the_results": {"notes": ["The plasma frequency is 2.78 eV in the ab plane and 4.42 along c, with a root mean square of 3.41.", "The resistivity times λ is 23.2 × 10⁻¹⁶ Ω m² in the ab plane and 14.1 along c, with a harmonic mean of 19.1.", "The mean plasma frequency is 3.02 eV for the majority spin and 1.59 eV for the minority spin, which add in squares. In these sums the two spins have 0.17 and 0.19 states per eV and atom, with root-mean-square velocities of 5.08 and 2.57 × 10⁵ m/s. With one relaxation time, the current's spin polarisation is 56%, in favour of the majority spin."]}, "run_times": {"this_property": ["Our DFT code, r²SCAN single point with band energies, 5 runs (12 atoms, 700 k-points, spin-polarised): from 15 s (bands at 48 k-points) to 31 s (bands at 320 k-points) on 16 vCPUs (AMD EPYC), summing to 2.0 min.", "BoltzTraP2, band interpolation and Boltzmann transport, 3 runs (12 atoms): from 7 s (12 bands, 48 irreducible k-points) to 10 s (12 bands, 259 irreducible k-points) on 4 vCPUs (Intel Xeon), summing to 25 s.", "Together these used 33 vCPU-minutes."]}}